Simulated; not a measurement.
{"reaction": "GeMe2(OH)2 → GeMe(OH)2 + Me", "what": "Loss of Me from dihydroxydimethylgermane as a radical, in the gas", "ligands": {"Me": "methyl", "OH": "hydroxo"}, "about": "Each species is calculated as one uncharged molecule in vacuum, in its lowest form found, whatever its form in a real solid, liquid or vapour. Molecules are chosen to fill series, and some have never been made.", "series": ["Loss of Me from MMe2(OH)2 as a radical, in the gas", "Loss of X from Ge(OH)2X2 as a radical, in the gas", "Loss of Me from GeMe2Z2 as a radical, in the gas", "Loss of Me from GeMeₙ(OH)₄₋ₙ as a radical, in the gas"], "method": {"program": "The DFT code, in Gaussian basis sets, with all electrons and scalar relativity (X2C).", "structures": "Shapes, conformers and spins were searched with the learned potential OrbMol-v2. The lowest few of each spin were then relaxed in PBE0-D3(BJ), which also gave the harmonic vibrations. That used x2c-TZVPPall on C and H, and the energies' basis on other atoms.", "energies": "Single points on those structures, each with a search for lower electronic states, in x2c-TZVPPall (quadruple zeta from K on) with added diffuse functions, and with no counterpoise correction. Open shells are unrestricted, and so is a singlet where that lowers it. Each species has the spin that is lowest in ωB97M-V, which is the main method. ωB97M(2) is a double hybrid.", "CCSD(T)": "On restricted Hartree–Fock orbitals, in x2c-TZVPPall, plus MP2's change on going to x2c-QZVPPall with added diffuse functions. Hf to Hg instead have cc-pwCVTZ-PP and cc-pwCVQZ-PP, with core potentials. The valence is correlated, with any shells just under it, and the rest is frozen. It isn't extrapolated to a complete basis.", "thermal_terms": "An ideal gas at 1 bar, of rigid rotors with PBE0-D3(BJ)'s unscaled harmonic vibrations. The entropy of modes under about 100 cm⁻¹ is damped by Grimme's formula. Only one conformer counts, so entropies and free energies of floppy molecules are rough. All the methods share these terms, and the spin–orbit shift.", "charges_and_bond_orders": "Intrinsic charges and spin populations come from the DFT code's own form of intrinsic atomic orbitals, and bond orders are Wiberg–Mayer indices in similar orbitals.", "spin_orbit_coupling": "Only degenerate radicals' first-order lowering is counted, from their PBE0 orbitals, or for a free atom from the DFT code's built-in PBE atom."}, "check_against_measurements": "On 36 measured main-group bond enthalpies (nearly all to H, halogens or alkyls, and none of them to Ga or In), ωB97M-V is off by a mean of 10 kJ/mol (3.1%), and passes the marks that were set beforehand. Its changes between like molecules are 18% off, and 40 of the 40 clear ones have the right sign. The other methods' mean errors are PBE0-D3(BJ) 4.7% on 39, r²SCAN-D4 5.4% on 39, ωB97M(2) 3.3%, CCSD(T) 3.3% on 38. Cases that the two ωB97M functionals were probably fitted to don't count for those.", "check_of_the_search": "Of 139 random reactions that were searched again, with 2.5 times the effort and other random starts, 0 of 263 species and 2 of 32 saddles came out over 4 kJ/mol lower. The largest fall in a barrier was 41 kJ/mol (13%). The reaction enthalpies moved by a mean of 0.1 kJ/mol (0.04%). That leaves out 1 whose repeat hadn't ended.", "products_less_reactants": {"enthalpy_at_298_K_kJ_per_mol": {"ωB97M-V": 334.9, "PBE0-D3(BJ)": 326.2, "r²SCAN-D4": 306.7, "ωB97M(2)": 343.1, "CCSD(T)": 342.0}, "agreement": "The 5 values agree on its sign. They span 36 kJ/mol, or 11% of ωB97M-V's.", "its_parts_kJ_per_mol": {"ωB97M-V electronic energy": 350.8, "spin–orbit shift": 0.0, "PBE0-D3(BJ) zero-point energy": -21.1, "heating to 298 K": 5.2}, "PBE0-D3(BJ)_entropy_at_298_K_J_per_mol_K": 168, "ωB97M-V_Gibbs_energy_at_1_bar_kJ_per_mol": {"298 K": 285, "500 K": 250, "700 K": 216}, "D3(BJ)_dispersion's_part_of_PBE0's_value_kJ_per_mol": 6.7}, "the_broken_bond_in_PBE0-D3(BJ)": {"ligand": "Me", "distances_Å": {"Ge–C": 1.929}, "bond_order": 0.88, "relaxed_force_constant_N_per_m": 275, "ligand's_intrinsic_charge_e": -0.24, "ligand's_Bader_charge_e": -0.36, "electronic_energy_to_part_the_unrelaxed_fragments_kJ_per_mol": 382, "their_relaxation_afterwards_kJ_per_mol": {"the rest": -9, "the ligand": -31}}, "ceilings_on_the_rate": {"method": "A rough ceiling, as no path was searched: the equilibrium constant, times the rate at which the two products would rejoin if every collision of hard spheres 5 Å across did so, and at most kT/h. A barrier to rejoining, a change of spin or the need to line up makes the real rate lower, perhaps by powers of ten. It's the forward rate alone, in the high-pressure limit, so a small molecule at a reactor's pressure can be far slower, and a surface far faster. The rates aren't checked against measurements, and an error of 10 kJ/mol changes one 8-fold at 300 °C. The methods share their entropies, whose error can be tenfold too, and isn't in the spread.", "200 °C": {"log10_of_the_rate_per_s": {"ωB97M-V": -18.1, "PBE0-D3(BJ)": -17.1, "r²SCAN-D4": -15.0, "ωB97M(2)": -19.0, "CCSD(T)": -18.9}, "spread_across_methods_in_powers_of_ten": 4.0, "in_ωB97M-V": {"set_by": "the products' parting", "ΔH_kJ_per_mol": 335, "log10_of_the_prefactor_of_exp(−ΔH/RT)_per_s": 18.9}}, "300 °C": {"log10_of_the_rate_per_s": {"ωB97M-V": -11.7, "PBE0-D3(BJ)": -10.9, "r²SCAN-D4": -9.1, "ωB97M(2)": -12.4, "CCSD(T)": -12.3}, "spread_across_methods_in_powers_of_ten": 3.3, "in_ωB97M-V": {"set_by": "the products' parting", "ΔH_kJ_per_mol": 335, "log10_of_the_prefactor_of_exp(−ΔH/RT)_per_s": 18.8}}, "400 °C": {"log10_of_the_rate_per_s": {"ωB97M-V": -7.2, "PBE0-D3(BJ)": -6.5, "r²SCAN-D4": -5.0, "ωB97M(2)": -7.8, "CCSD(T)": -7.7}, "spread_across_methods_in_powers_of_ten": 2.8, "in_ωB97M-V": {"set_by": "the products' parting", "ΔH_kJ_per_mol": 334, "log10_of_the_prefactor_of_exp(−ΔH/RT)_per_s": 18.8}}}, "species": [{"species": "GeMe2(OH)2", "name": "dihydroxydimethylgermane", "formula": "C2H8GeO2", "spin": "singlet", "starts_relaxed": {"by the learned potential": 32, "by DFT, until clearly higher": 2}, "in_PBE0-D3(BJ)": {"bonds_to_the_centre": [{"ligand": "Me", "count": 2, "distances_Å": {"Ge–C": 1.929}, "bond_order": 0.88, "relaxed_force_constant_N_per_m": 275, "ligand's_intrinsic_charge_e": -0.24}, {"ligand": "OH", "count": 2, "distances_Å": {"Ge–O": 1.782}, "bond_order": 0.78, "relaxed_force_constant_N_per_m": 369, "ligand's_intrinsic_charge_e": -0.45}], "angles_degrees": {"C–Ge–C": [117], "C–Ge–O": [104, 112], "O–Ge–O": [108]}, "centre's_charge_e": {"intrinsic": 1.39, "Bader": 2.04}, "dipole_moment_D": 0.78, "highest_filled_level_eV": -8.17, "orbital_gap_eV": 7.74, "zero_point_energy_kJ_per_mol": 264.9, "entropy_at_298_K_J_per_mol_K": 380, "strongest_harmonic_infrared_bands_[cm⁻¹,km/mol]": [[201, 95], [316, 116], [688, 209], [922, 182], [3912, 101]], "atoms_Å": "Ge 0.000 0.000 0.000; C 1.472 -0.077 -1.245; H 2.089 -0.950 -1.033; H 2.082 0.821 -1.164; H 1.091 -0.161 -2.263; C -1.249 1.459 -0.190; H -0.729 2.409 -0.073; H -2.018 1.386 0.579; H -1.720 1.427 -1.172; O 0.567 0.141 1.684; H 1.165 -0.564 1.932; O -0.799 -1.582 -0.187; H -1.531 -1.701 0.420"}}, {"species": "GeMe(OH)2", "name": "dihydroxo(methyl)germanium", "formula": "CH5GeO2", "spin": "doublet", "⟨S²⟩_in_ωB97M-V": 0.753, "starts_relaxed": {"by the learned potential": 32, "by DFT, until clearly higher": 2}, "in_PBE0-D3(BJ)": {"bonds_to_the_centre": [{"ligand": "Me", "count": 1, "distances_Å": {"Ge–C": 1.963}, "bond_order": 0.91, "relaxed_force_constant_N_per_m": 211, "ligand's_intrinsic_charge_e": -0.2}, {"ligand": "OH", "count": 1, "distances_Å": {"Ge–O": 1.776}, "bond_order": 0.87, "relaxed_force_constant_N_per_m": 373, "ligand's_intrinsic_charge_e": -0.42}, {"ligand": "OH", "count": 1, "distances_Å": {"Ge–O": 1.794}, "bond_order": 0.84, "relaxed_force_constant_N_per_m": 341, "ligand's_intrinsic_charge_e": -0.43}], "angles_degrees": {"C–Ge–O": [104, 111], "O–Ge–O": [102]}, "centre's_charge_e": {"intrinsic": 1.06, "Bader": 1.54}, "centre's_intrinsic_spin_population": 0.65, "dipole_moment_D": 1.91, "highest_filled_level_eV": -5.95, "orbital_gap_eV": 3.24, "zero_point_energy_kJ_per_mol": 165.6, "entropy_at_298_K_J_per_mol_K": 353, "strongest_harmonic_infrared_bands_[cm⁻¹,km/mol]": [[312, 90], [661, 106], [692, 104], [868, 98], [909, 104]], "atoms_Å": "Ge 0.000 0.000 0.000; C 0.906 -0.588 1.639; H 1.475 0.268 2.006; H 0.159 -0.885 2.373; H 1.571 -1.421 1.423; O -1.050 1.331 0.530; H -1.226 1.951 -0.181; O 1.142 0.832 -1.106; H 1.563 0.242 -1.732"}}, {"species": "Me", "name": "methyl radical", "formula": "CH3", "smiles": "[CH3]", "spin": "doublet", "⟨S²⟩_in_ωB97M-V": 0.753}], "run_times": ["search over shapes, conformers and spins, with the learned potential OrbMol-v2, 3 runs (4 to 13 atoms): 14 to 100 s each on 4 vCPUs (AMD EPYC).", "PBE0-D3(BJ) relaxations and vibrations, in the DFT code, 3 runs (4 to 13 atoms): 14 to 210 s each on 4 vCPUs (AMD EPYC, Intel Xeon).", "single points in four functionals, with PBE0's charges and bond orders, in the DFT code, 3 runs (4 to 13 atoms): 15 to 81 s each on 4 vCPUs (AMD EPYC).", "CCSD(T) in a triple-zeta basis, and MP2 in a quadruple-zeta one, in the DFT code (13 atoms): 62 s on 16 vCPUs (AMD EPYC).", "CCSD(T) in a triple-zeta basis, and MP2 in a quadruple-zeta one, in the DFT code (9 atoms): 130 s on 8 vCPUs (AMD EPYC).", "CCSD(T) in a triple-zeta basis, and MP2 in a quadruple-zeta one, in the DFT code (4 atoms): 4 s on 4 vCPUs (AMD EPYC).", "PBE0-D3(BJ) single points of the two unrelaxed fragments, in the DFT code (9 atoms): 5 s on 4 vCPUs (AMD EPYC)."]}